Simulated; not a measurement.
{"material": "amorphous Al₆₀Hf₃₁Ta₉ oxide", "nominal_atomic_percent": {"Al": 21.86, "Hf": 11.29, "O": 63.57, "Ta": 3.28}, "how_its_cells_were_made": "The learned potential PET-MAD-S 1.6 cooled 6 melts of about 97 atoms (starting temperature 4000 to 4500 K) at 88 to 99 K/ps, with its pressure corrected to DFT's, to 45% of their starting temperature, and then to 300 K in a few ps. VASP, in r²SCAN+rVV10 without spin, then relaxed each glass's atoms and volume at 0 K. Springs kept the hot anions from pairing. So fast a quench leaves more disorder than a real glass has, and the composition may really crystallise or unmix.", "cell": "Number 6 of 6. One cell's values scatter about the glass's.", "atoms_in_the_cell": {"Al": 21, "Hf": 11, "O": 61, "Ta": 3}, "structure": {"method": "A learned potential's quench, last relaxed in r²SCAN+rVV10 by our DFT code.", "cubic_cell_side_angstrom": 10.346, "positions_angstrom": {"Al": [[9.78, 9.15, 5.47], [4.19, 7.28, 7.26], [4.77, 3.85, 9.6], [4.46, 7.97, 4.09], [4.69, 10.15, 6.24], [8.89, 7.0, 0.27], [7.23, 0.45, 3.94], [2.52, 6.06, 3.39], [4.51, 4.64, 4.92], [4.94, 0.7, 8.93], [6.19, 2.83, 7.08], [2.31, 8.85, 5.6], [7.72, 4.58, 8.88], [3.45, 0.26, 3.41], [1.59, 1.35, 5.94], [1.38, 3.6, 4.82], [8.76, 2.87, 4.96], [8.28, 7.82, 3.47], [0.68, 7.7, 8.04], [7.5, 0.56, 6.64], [5.23, 2.5, 2.38]], "Hf": [[8.75, 2.0, 0.8], [1.79, 5.45, 0.19], [1.52, 1.9, 2.2], [2.77, 9.2, 9.8], [6.21, 9.55, 1.4], [5.18, 5.45, 1.86], [9.26, 9.63, 9.6], [0.9, 8.44, 2.31], [2.14, 4.84, 7.3], [9.74, 2.2, 7.91], [2.06, 2.27, 9.32]], "O": [[7.35, 8.42, 10.2], [9.72, 8.54, 1.05], [10.08, 1.22, 1.98], [2.29, 0.7, 0.22], [0.53, 3.75, 3.16], [0.85, 6.36, 2.85], [6.14, 3.93, 8.44], [1.76, 1.91, 4.23], [7.93, 7.03, 4.99], [8.11, 1.93, 3.75], [2.32, 7.84, 7.01], [2.1, 7.8, 0.75], [8.74, 0.17, 7.84], [9.89, 8.45, 3.86], [5.6, 7.46, 1.37], [9.44, 7.65, 9.0], [5.34, 4.0, 3.33], [4.14, 2.21, 9.16], [8.37, 6.57, 2.24], [3.88, 5.66, 6.56], [5.34, 3.48, 0.92], [6.18, 1.03, 2.47], [4.73, 6.29, 3.83], [4.03, 7.71, 9.06], [6.09, 0.42, 5.42], [7.34, 9.19, 3.08], [6.01, 7.12, 7.76], [7.56, 5.92, 9.97], [1.28, 1.25, 7.71], [8.83, 4.64, 4.46], [10.29, 2.53, 5.8], [3.94, 10.13, 7.83], [5.03, 5.57, 10.13], [7.89, 2.43, 6.53], [1.92, 10.1, 2.71], [3.67, 1.75, 2.53], [6.2, 1.14, 7.81], [5.23, 3.37, 5.83], [1.38, 6.22, 8.72], [8.44, 3.81, 1.69], [0.69, 3.65, 8.44], [2.36, 3.1, 6.36], [4.84, 9.99, 10.32], [10.03, 7.68, 6.49], [3.26, 0.11, 5.23], [7.72, 0.38, 0.4], [3.04, 4.34, 9.18], [8.4, 10.14, 5.32], [2.6, 7.8, 4.1], [10.11, 1.26, 9.76], [4.63, 9.34, 3.05], [1.57, 3.37, 0.71], [8.5, 3.1, 9.34], [0.98, 9.21, 8.94], [0.66, 5.2, 5.84], [8.45, 5.11, 7.35], [2.78, 4.64, 4.34], [0.94, 9.95, 5.7], [10.15, 5.63, 0.62], [4.59, 8.38, 5.82], [3.18, 5.57, 1.77]], "Ta": [[9.59, 4.99, 2.47], [9.18, 5.97, 5.92], [5.92, 7.18, 9.61]]}}, "density": {"method": "The volume that VASP's r²SCAN+rVV10 gave after the learned potential's quench.", "known_error": "It was 4% from the measured density (root mean square) in 45 oxide glasses and dense films.", "g_per_cm3": 6.07}, "thermal_conductivity": {"method": "Calculated by the harmonic theory of Allen and Feldman, in r²SCAN+rVV10 without spin, by our plane-wave PAW DFT code. That relaxed the cell's atoms again at its volume, to 0.003 eV/Å, and found its force constants by perturbation theory, at 500 eV and Γ. They were interpolated to 4×4×4 wavevectors, with the long-ranged forces of the Born charges. A mode's diffusivity sums its couplings to the others by the heat flux, and we gave that sum's delta function a Gaussian's standard deviation of 1.4 meV, which is four spacings of the lower half of the modes. The modes have Bose–Einstein statistics, and the structure is frozen at every temperature. Anharmonicity, the long free paths of sound waves, any electrons' heat and a film's interfaces are left out.", "known_error": "It usually reads low, and it failed its check on films. For about 55 bulk oxide glasses at room temperature, it gave a median 0.8 of the measured value, and 0.65 to 1.1 for eight in ten. About a quarter of those were measured as diffusivities, which we multiplied by our own heat capacities. For 19 oxide and nitride films the median was 0.8 too, but that range was 0.5 to 1.6, and it predicted the changes between one laboratory's films no better than assuming none. In–Zn and In–Ga–Zn oxides read 0.45 to 0.75, and no oxide of Hf or Zr could be checked. Other temperatures are nearly unchecked, and the cold values can be much lower still, as Si₃N₄'s was at 100 K.", "cautions": ["Some of these results are doubtful; see the notes after them."], "at_300_k_w_per_m_k": 0.946, "along_x_y_and_z_at_300_k_w_per_m_k": [0.883, 0.995, 0.959], "by_temperature_w_per_m_k": {"100 K": 0.399, "150 K": 0.593, "200 K": 0.746, "250 K": 0.861, "300 K": 0.946, "400 K": 1.06, "500 K": 1.12, "600 K": 1.16}, "notes_on_the_results": {"cautions": ["In this cell, some interpolated modes away from Γ are imaginary, and are left out."]}}, "dielectric_response": {"method": "Perturbation theory in r²SCAN+rVV10 by our DFT code, on a shifted 2×2×2 mesh, with the ions' part from the harmonic modes at Γ. One soft mode can dominate that part in a cell.", "known_error": "These weren't themselves checked against measurements. In 356 oxide cells both constants were a median 2% above those of a method in VASP, whose static constant erred by about 25% against measured oxides. That one was 1.6 to 1.8 times too high for five of nine films with much La or Zr, and only 0.4 to 0.6 of the four highest measured constants, those of Nb₂O₅, SrTa₂O₆, LaLuO₃ and a bismuth borate.", "electronic_dielectric_constant": 3.52, "static_dielectric_constant": 15.6, "mean_born_charges_e": {"Al": 2.93, "Hf": 4.7, "O": -2.12, "Ta": 5.29}}, "run_times": ["r²SCAN+rVV10 relaxation, perturbation theory with a field and Allen–Feldman sums in our DFT code (96 atoms): 508 s on 16 vCPUs (AMD EPYC)."]}